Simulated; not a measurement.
{"formula": "BaPdO2", "space_group": "Cmcm", "property": "electronic permittivity and Born charges", "method": {"name": "HSE06 perturbation theory, with the ions held, on the structure from r²SCAN", "program": "dft", "known_error": "In our tests of HSE06 on 19 crystals without moments, the electronic permittivity was typically 2% from the measured one, and at worst 35% too low."}, "notes": ["The indices and the reflectance, at normal incidence, hold well below the gap and above the vibrations, and the polarisability is by Clausius and Mossotti's relation. A single permittivity is a mean over directions, and the single index and the reflectance follow from the mean electronic permittivity. The principal indices are listed lowest first, and the birefringence is their spread.", "Tensors have x along a and y in the plane of a and b, and a Born tensor is that of the atom at its site's listed position, with a row for each direction of the field.", "The structure's stability wasn't tested in HSE06.", "The remaining notes are on the crystal's structure and ground state.", "In our tests on compounds of Rh, Ir, Pd, Pt or Au with oxygen or a halogen, the gap in r²SCAN was typically 30 to 50% narrower than HSE06's, which may itself be too wide."], "caution": "The crystal's structure or ground state is in some doubt; see the notes after the results.", "values": {"electronic_permittivity": 4.07, "refractive_index": 2.02, "principal_refractive_indices": [1.822, 2.024, 2.187], "birefringence": 0.365, "reflectance_below_the_gap": 0.114, "electronic_polarisability_Å3_per_formula_unit": 9.17, "electronic_permittivity_tensor": [[3.32, 0, 0], [0, 4.1, 0], [0, 0, 4.78]], "born_charges_e": [{"site": "Ba", "mean": 2.78, "tensor": [[2.82, 0, 0], [0, 3.12, 0], [0, 0, 2.38]]}, {"site": "Pd", "mean": 1.4, "tensor": [[-0.57, 0, 0], [0, 1.4, 0], [0, 0, 3.37]]}, {"site": "O", "mean": -2.09, "tensor": [[-1.12, 0, 0], [0, -2.26, -0.03], [0, -0.2, -2.88]]}]}, "structure": {"cell": {"a": 4.553, "b": 11.133, "c": 5.998}, "sites": [["Ba", "4c", 0, 0.1889, 0.25], ["Pd", "4c", 0, 0.4938, 0.25], ["O", "8f", 0, 0.376, 0.5103]], "relaxed_in": "r²SCAN", "starting_structure": "a calculated one, made by putting other elements into a structure from the Materials Project or the Crystallography Open Database and relaxing it with the learned potential PET-OMat"}, "ground_state": {"method": "r²SCAN", "program": "dft", "energy_above_hull_meV_per_atom": 21, "magnetic_order": "none"}, "notes_on_the_results": {"notes": ["The remaining notes are on the crystal's structure and ground state.", "The crystal lies 21 meV per atom above another structure of this formula, one from our own calculations in space group Pnma."]}, "run_times": {"this_property": ["HSE06 single point (8 atoms, 36 k-points): 9 s on 16 vCPUs (AMD EPYC).", "HSE06 DFPT permittivity and Born charges with their ground state (8 atoms, 36 k-points, further k-points of its own for the field's response): 33 s on 16 vCPUs (AMD EPYC).", "Together these used 11 vCPU-minutes."]}}